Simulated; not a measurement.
{"formula": "HfB2O5", "space_group": "P2_1/c", "property": "formation and cohesive energy", "units": {"formation energy": "eV per atom", "cohesive energy": "eV per atom"}, "notes": ["These energies are for 0 K, without zero-point motion, and without spin–orbit coupling unless their method names it.", "The starting structure is a calculated one from the Materials Project, with 32 atoms in the primitive cell.", "A method without structure_from relaxed the crystal itself. Its time sums all of its runs on this crystal, with any search of magnetic orders. A method with structure_from starts from that ground state, whose runs its time leaves out, and so does one with relaxed_again_from, which then relaxes the crystal by its own method. Runs on elements and free atoms, which many crystals share, are mostly left out too. Machines differ, so like runs' times can differ severalfold. K-points are counted before symmetry."], "notes_on_several_methods": [{"methods": ["r²SCAN", "r²SCAN+rVV10", "r²SCAN+rVV10, corrected for spin–orbit coupling", "r²SCAN, corrected for spin–orbit coupling"], "note": "In tests, the formation energies of hafnium's oxides and nitrides differed by up to 0.07 eV per atom between programs that used the same functional."}], "calculated": {"the local density approximation": [{"method": "LDA", "program": "our DFT code", "notes": ["Its PAW files were made for PBE, and in tests two programs' LDA formation energies typically differed by 0.01 eV per atom, and by 0.02 in oxides."], "values": {"formation energy": -3.195}, "vCPU_hours": 0.25, "longest_run": "Our DFT code, LDA single point with band energies (32 atoms, 32 k-points, bands at 10 k-points): 28 s on 4 vCPUs (Intel Xeon)"}], "GGAs": [{"method": "BLYP", "program": "our DFT code", "values": {"formation energy": -2.865}, "vCPU_hours": 0.32, "longest_run": "Our DFT code, BLYP single point (32 atoms, 140 k-points): 21 s on 16 vCPUs (AMD EPYC)"}, {"method": "PBE", "program": "our DFT code", "values": {"formation energy": -2.779}, "vCPU_hours": 0.22, "longest_run": "Our DFT code, PBE single point (32 atoms, 36 k-points, spin-polarised): 19 s on 4 vCPUs (AMD EPYC)"}, {"method": "PBEsol", "program": "our DFT code", "values": {"formation energy": -2.903}, "vCPU_hours": 0.36, "longest_run": "Our DFT code, PBEsol single point with band energies (32 atoms, 36 k-points, bands at 93 k-points): 38 s on 16 vCPUs (AMD EPYC)"}, {"method": "revPBE", "program": "our DFT code", "values": {"formation energy": -2.61}, "vCPU_hours": 0.26, "longest_run": "Our DFT code, revPBE single point (32 atoms, 36 k-points, spin-polarised): 20 s on 4 vCPUs (AMD EPYC)"}, {"method": "RPBE", "program": "our DFT code", "values": {"formation energy": -2.592}, "vCPU_hours": 0.32, "longest_run": "Our DFT code, RPBE relaxation (32 atoms, 36 k-points, 7 steps): 29 s on 16 vCPUs (Intel Xeon)"}], "GGAs with dispersion forces": [{"method": "BEEF-vdW", "program": "VASP 6.6.1", "values": {"formation energy": -2.769}}, {"method": "optB86b-vdW", "program": "VASP 6.6.1", "values": {"formation energy": -2.98}}, {"method": "optB88-vdW", "program": "VASP 6.6.1", "values": {"formation energy": -3.048}}, {"method": "PBE+D3", "program": "our DFT code", "values": {"formation energy": -2.841}, "vCPU_hours": 0.25, "longest_run": "Our DFT code, PBE+D3 single point with band energies (32 atoms, 36 k-points, bands at 17 k-points): 26 s on 4 vCPUs (Intel Xeon)"}, {"method": "rev-vdW-DF2", "program": "VASP 6.6.1", "values": {"formation energy": -2.969}}, {"method": "revPBE+D3", "program": "our DFT code", "values": {"formation energy": -2.739}, "vCPU_hours": 0.25, "longest_run": "Our DFT code, revPBE+D3 single point with band energies (32 atoms, 36 k-points, bands at 17 k-points): 30 s on 4 vCPUs (Intel Xeon)"}, {"method": "rVV10", "program": "VASP 6.6.1", "values": {"formation energy": -2.951}}, {"method": "vdW-DF-cx", "program": "VASP 6.6.1", "values": {"formation energy": -2.936}}, {"method": "vdW-DF2", "program": "VASP 6.6.1", "values": {"formation energy": -3.008}}, {"method": "vdW-DF3-opt2", "program": "VASP 6.6.1", "values": {"formation energy": -3.007}}], "meta-GGAs": [{"method": "LAK", "program": "VASP 6.6.1", "values": {"formation energy": -3.009}}, {"method": "MS2", "program": "VASP 6.6.1", "values": {"formation energy": -2.876}}, {"method": "revTPSS", "program": "VASP 6.6.1", "notes": ["In our tests this functional took one or more elements, which it isn't run on, to energies that seem too low by over 0.1 eV per atom. A compound could do the same."], "values": {"formation energy": -2.827}}, {"method": "r²SCAN", "program": "our DFT code", "values": {"formation energy": -3.04, "cohesive energy": 7.16}, "vCPU_hours": 0.29, "longest_run": "Our DFT code, r²SCAN single point (32 atoms, 144 k-points): 17 s on 16 vCPUs (Intel Xeon)"}, {"method": "r²SCAN", "program": "VASP 6.6.1", "values": {"formation energy": -3.042, "cohesive energy": 7.14}}, {"method": "r²SCAN+D3", "program": "our DFT code", "values": {"formation energy": -3.071}, "vCPU_hours": 0.38, "longest_run": "Our DFT code, r²SCAN+D3 single point with band energies (32 atoms, 36 k-points, bands at 93 k-points): 25 s on 16 vCPUs (Intel Xeon)"}, {"method": "r²SCAN+D4", "program": "our DFT code", "values": {"formation energy": -3.078}, "vCPU_hours": 0.35, "longest_run": "Our DFT code, r²SCAN+D4 single point with band energies (32 atoms, 36 k-points, bands at 93 k-points): 26 s on 16 vCPUs (Intel Xeon)"}, {"method": "r²SCAN+rVV10", "program": "our DFT code", "values": {"formation energy": -3.1, "cohesive energy": 7.29}, "vCPU_hours": 0.45, "longest_run": "Our DFT code, r²SCAN+rVV10 single point (32 atoms, 36 k-points, spin-polarised): 37 s on 16 vCPUs (Intel Xeon)"}, {"method": "SCAN", "program": "VASP 6.6.1", "values": {"formation energy": -3.045}}, {"method": "r²SCAN+rVV10, corrected for spin–orbit coupling", "program": "our DFT code", "structure_from": "r²SCAN+rVV10", "spin_orbit_shift_from": {"formation energy": "r²SCAN+rVV10+SOC in our DFT code"}, "values": {"formation energy": -3.098}, "vCPU_hours": 0.13, "longest_run": "Our DFT code, r²SCAN+rVV10+SOC single point with band energies (32 atoms, 24 k-points, bands at 12 k-points): 30 s on 16 vCPUs (Intel Xeon)"}, {"method": "r²SCAN, corrected for spin–orbit coupling", "program": "our DFT code", "structure_from": "r²SCAN", "spin_orbit_shift_from": {"formation energy": "r²SCAN+SOC in our DFT code"}, "values": {"formation energy": -3.037}, "vCPU_hours": 0.18, "longest_run": "Our DFT code, r²SCAN+SOC single point with band energies (32 atoms, 24 k-points, bands at 13 k-points): 41 s on 16 vCPUs (Intel Xeon)"}], "hybrid functionals": [{"method": "B3LYP", "program": "our DFT code", "values": {"formation energy": -3.034}, "vCPU_hours": 1.1, "longest_run": "Our DFT code, B3LYP single point with band energies (32 atoms, 24 k-points, bands at 3 k-points): 87 s on 16 vCPUs (AMD EPYC)"}, {"method": "HSE06", "program": "our DFT code", "values": {"formation energy": -2.934}, "vCPU_hours": 0.79, "longest_run": "Our DFT code, HSE06 relaxation (32 atoms, 18 k-points, 5 steps): 38 s on 16 vCPUs (AMD EPYC)"}, {"method": "HSE06+D3", "program": "our DFT code", "values": {"formation energy": -2.984}, "vCPU_hours": 1.1, "longest_run": "Our DFT code, HSE06+D3 relaxation (32 atoms, 18 k-points, 6 steps): 72 s on 16 vCPUs (AMD EPYC)"}, {"method": "HSEsol", "program": "our DFT code", "values": {"formation energy": -3.042}, "vCPU_hours": 3.7, "longest_run": "Our DFT code, HSEsol relaxation (32 atoms, 18 k-points, 7 steps): 11 min on 16 vCPUs (Intel Xeon)"}, {"method": "PBE0", "program": "our DFT code", "values": {"formation energy": -2.939}, "vCPU_hours": 0.93, "longest_run": "Our DFT code, PBE0 relaxation (32 atoms, 18 k-points, 5 steps): 69 s on 16 vCPUs (AMD EPYC)"}, {"method": "r²SCAN0", "program": "our DFT code", "values": {"formation energy": -3.116}, "vCPU_hours": 0.84, "longest_run": "Our DFT code, r²SCAN0 relaxation (32 atoms, 18 k-points, 6 steps): 73 s on 16 vCPUs (Intel Xeon)"}, {"method": "r²SCANh", "program": "our DFT code", "values": {"formation energy": -3.071}, "vCPU_hours": 0.84, "longest_run": "Our DFT code, r²SCANh single point with band energies (32 atoms, 24 k-points, bands at 3 k-points): 43 s on 16 vCPUs (Intel Xeon)"}, {"method": "HSE06, corrected for spin–orbit coupling", "program": "our DFT code", "structure_from": "HSE06", "spin_orbit_shift_from": {"formation energy": "r²SCAN+SOC in our DFT code"}, "values": {"formation energy": -2.931}, "vCPU_hours": 1.7, "longest_run": "Our DFT code, HSE06+SOC single point with band energies (32 atoms, 16 k-points, bands at 1 k-point): 3.0 min on 32 vCPUs (AMD EPYC)"}]}, "without_a_value": [{"methods": ["AM05 in VASP"], "why": "It ran, and gave no value of this that we count. Its report says: Elemental O couldn't be calculated in AM05, so there is no formation energy."}, {"methods": ["OFR2 in VASP"], "why": "Our set-up doesn't run it."}]}